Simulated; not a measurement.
{"formula": "KReF8", "space_group": "P4/nmm", "property": "refractive index and optical absorption", "method": {"name": "r²SCAN by independent particles, moved to HSE06's gap, without excitons, local fields, phonons or spin–orbit coupling", "program": "dft", "known_error": "In our tests on 54 crystals with direct gaps over 1.2 eV, it missed the refractive index measured below the gap by 3% on average, while Abbe numbers were about a quarter too high, and absorption near the edge was often only half the measured."}, "notes": ["If p, d or f levels of Re form a band edge, spin–orbit coupling mixes them, which can brighten a weak or forbidden transition, though not one that parity forbids, and can shrink the spread between polarisations.", "The onsets share the error of HSE06's gap. We have no test on such crystals, and in our tests on other compounds of early transition metals HSE06 was usually wider than the measured gap, mostly an edge of absorption, by 0.4 to 1.0 eV.", "The remaining notes are on the crystal's structure and ground state.", "The gap of a halide in r²SCAN is typically 25 to 35% too narrow, by our tests."], "structure": {"origin_choice": 2, "cell": {"a": 7.324, "c": 4.949}, "sites": [["K", "2a", 0.75, 0.25, 0], ["Re", "2c", 0.25, 0.25, 0.3951], ["F", "8i", 0.25, 0.0314, 0.598], ["F", "8j", 0.0965, 0.0965, 0.1834]], "relaxed_in": "r²SCAN", "starting_structure": "a guess, made by putting other elements into another crystal's structure, and relaxing or resizing it with learned potentials"}, "values": {"refractive_index_at_long_wavelengths": 1.69, "electronic_permittivity": 2.86, "refractive_index_at_589_nm": 1.72, "refractive_index_at_589_nm_by_polarisation": {"across c": 1.74, "along c": 1.69}, "birefringence_at_long_wavelengths": 0.047, "birefringence_at_589_nm": 0.048, "abbe_number": 28, "onset_of_direct_absorption_at_1_per_μm_eV": 4.05, "onset_above_band_gap_eV": 0.42, "onset_of_direct_absorption_at_10_per_μm_eV": 4.69, "direct_absorption_at_589_nm_per_μm": 0, "efficiency_of_an_ideal_solar_cell_0.5_μm_thick_by_direct_absorption_percent": 0.1}, "ground_state": {"method": "r²SCAN", "program": "dft", "energy_above_hull_meV_per_atom": 0, "magnetic_order": "none"}, "notes_on_the_results": {"notes": ["Every transition is moved up by 1.43 eV, which makes the least direct gap 3.68 eV, as in HSE06. The band gap in HSE06 is 3.64 eV, and without phonons nothing is absorbed between the two.", "The transition across r²SCAN's least direct gap, at Γ, is forbidden or nearly so: its Kane energy 2|p|²/m is under 0.01 eV. No transition at that point up to 3.0 eV higher has a mean Kane energy of 1 eV.", "Direct absorption that is under 1 per μm, but can still matter in a thick piece, begins at the least direct gap of 3.68 eV.", "Some polarisation reaches 1 per μm at 4.04 eV, and at 4.40 eV all of them do, a spread of 0.36 eV. By axis, it is first reached at 4.04 eV across c and 4.40 eV along c.", "Up to 11 eV, the mean ε₂, smoothed by 0.1 eV, has 7 peaks, of which the lowest in energy and the most prominent are 1.6 at 4.8 eV, 4.1 at 5.8 eV, 4.2 at 9.1 eV and 4.7 at 10.6 eV."]}, "run_times": {"this_property": ["HSE06 single point with band energies (20 atoms, 54 k-points, bands at 4 k-points): 27 s on 16 vCPUs (AMD EPYC).", "r²SCAN single point with independent-particle optics (20 atoms, 72 k-points, 36-point k-mesh for the optics, 149 bands, k·p interpolation between the k-points): 45 s on 4 vCPUs (AMD EPYC).", "r²SCAN single point with independent-particle optics (20 atoms, 72 k-points, 1 k-point for the optics, 39 empty bands): 17 s on 4 vCPUs (AMD EPYC).", "Together these used 11 vCPU-minutes."]}}